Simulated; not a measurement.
{"formula": "Y3NbO7", "space_group": "C222_1", "property": "Seebeck coefficient against doping and temperature", "of": {"carriers": "holes"}, "method": {"name": "Boltzmann equation at a constant relaxation time, on r²SCAN's bands with spin–orbit coupling", "program": "The DFT code and BoltzTraP2 26.3.1", "known_error": "In our only tests with gaps over 1 eV in r²SCAN, on three oxides and TiCoSb, whose gaps reach 2.2 eV, it fell short of all 14 measured coefficients, typically by a third."}, "notes": ["BoltzTraP2 interpolated the bands from 140 k-points that symmetry leaves distinct, and misses further points near the edges by about 1 meV.", "Each mass is that of one parabolic band with as many holes and the same conductivity or Seebeck coefficient.", "The values without an axis are for grains of all orientations side by side.", "While one sign of carrier conducts, the coefficient depends on how the relaxation time changes with energy, and not on its length. The second set of values has scattering in proportion to the density of states, which in doped crystals missed measurements by more, nearly always falling short, and sometimes had the wrong sign.", "Doping only moves the Fermi level in the static crystal's bands, which is crude at 10²¹ per cm³. Phonon drag and polarons are left out, and whether the crystal can be so doped or so heated isn't calculated.", "The remaining notes are on the crystal's structure and ground state.", "In a wide-gap oxide of Ti, V, Nb, Ta, Mo or W, the gap in r²SCAN is typically 0 to 15% below the measured edge of absorption, by our tests."], "caution": "Some of these results are doubtful; see the notes after them.", "structure": {"cell": {"a": 7.514, "b": 10.486, "c": 7.428}, "sites": [["Y", "4a", 0.0353, 0, 0], ["Y", "8c", 0.2322, 0.2681, 0.759], ["Nb", "4a", 0.5024, 0, 0], ["O", "4b", 0, 0.1289, 0.25], ["O", "4b", 0, 0.5691, 0.25], ["O", "4b", 0, 0.8604, 0.25], ["O", "8c", 0.1787, 0.372, 0.0447], ["O", "8c", 0.2057, 0.3769, 0.4767]], "relaxed_in": "r²SCAN", "starting_structure": "a calculated one from the Alexandria database"}, "values": {"net_doping_per_cm3": [1e+18, 1e+19, 1e+20, 1e+21], "seebeck_coefficient_microvolt_per_K": {"300 K": [592, 395, 206, 79], "600 K": [700, 502, 308, 141], "900 K": [763, 565, 368, 184]}, "seebeck_coefficient_with_scattering_by_density_of_states_microvolt_per_K": {"300 K": [536, 339, 153, 4], "600 K": [623, 425, 230, 53], "900 K": [682, 484, 287, 101]}, "seebeck_coefficient_by_axis_microvolt_per_K": {"a": {"300 K": [591, 394, 204, 77], "600 K": [697, 499, 305, 137], "900 K": [759, 561, 364, 180]}, "b": {"300 K": [603, 405, 217, 100], "600 K": [723, 526, 331, 163], "900 K": [784, 585, 388, 201]}, "c": {"300 K": [584, 386, 196, 49], "600 K": [674, 476, 281, 110], "900 K": [739, 540, 344, 163]}}, "conductivity_over_relaxation_time_1e18_per_ohm_m_s": {"300 K": [0.014, 0.14, 1.4, 11], "600 K": [0.011, 0.11, 1.1, 8.8], "900 K": [0.0081, 0.081, 0.79, 6.8]}, "conductivity_over_relaxation_time_by_axis_1e18_per_ohm_m_s": {"a": {"300 K": [0.024, 0.24, 2.3, 18], "600 K": [0.019, 0.19, 1.8, 15], "900 K": [0.013, 0.13, 1.3, 11]}, "b": {"300 K": [0.0094, 0.094, 0.94, 9.0], "600 K": [0.0086, 0.086, 0.85, 7.8], "900 K": [0.007, 0.07, 0.69, 6.3]}, "c": {"300 K": [0.0085, 0.085, 0.82, 5.3], "600 K": [0.0059, 0.059, 0.57, 3.9], "900 K": [0.0038, 0.038, 0.37, 2.9]}}, "fermi_level_below_the_valence_band_top_eV": {"300 K": [-0.11, -0.05, 0.02, 0.14], "600 K": [-0.29, -0.17, -0.05, 0.1], "900 K": [-0.51, -0.33, -0.15, 0.05]}, "conductivity_mass_in_electron_masses": {"300 K": [2.0, 2.0, 2.1, 2.6], "600 K": [2.6, 2.6, 2.6, 3.2], "900 K": [3.5, 3.5, 3.6, 4.1]}, "seebeck_mass_in_electron_masses": {"300 K": [2.2, 2.2, 2.2, 2.7], "600 K": [2.5, 2.5, 2.5, 2.8], "900 K": [2.7, 2.7, 2.7, 2.8]}, "highest_power_factor_over_relaxation_time_1e10_W_per_m_K2_s": {"300 K": 6.8, "600 K": 17, "900 K": 23}, "doping_at_that_power_factor_per_cm3": {"300 K": 1e+21, "600 K": 9e+20, "900 K": 1e+21}, "seebeck_coefficient_at_that_power_factor_microvolt_per_K": {"300 K": 79, "600 K": 148, "900 K": 184}, "with_a_coefficient_of_at_least_100_microvolt_per_K": {"highest_power_factor_over_relaxation_time_1e10_W_per_m_K2_s": {"300 K": 6.5}, "doping_at_that_power_factor_per_cm3": {"300 K": 3e+20}, "seebeck_coefficient_at_that_power_factor_microvolt_per_K": {"300 K": 127}}, "gap_of_these_bands_eV": 3.35}, "ground_state": {"method": "r²SCAN", "program": "dft", "energy_above_hull_meV_per_atom": 7, "magnetic_order": "none"}, "notes_on_the_results": {"notes": ["The bands have a gap of 3.35 eV, against a gap of 3.35 eV without spin–orbit coupling.", "Within 0.3 eV of their top, the valence bands have maxima at the zone-boundary point k = (0, 1, 0) (one valley), at the zone-boundary point k = (0, 1, 0) (one valley, 0.15 eV lower), at the zone-boundary point k = (0, 1, 0.5) (one valley, in one spin–orbit branch, 0.17 eV lower), at a point near k = (0.37, 0, 0) (2 valleys, 0.18 eV lower) and further off at other points. Here k is in the reciprocal axes of the conventional cell. Valleys with a barrier of under 15 meV between them count as one. Where the coupling parts the spins, a valley that is named for a point may lie beside it.", "The highest power factor is sought among the dopings of 10¹⁷ to 10²¹ per cm³ that give the coefficient the carriers' own sign, and leave the Fermi level within 0.5 eV of the gap. At 300 and 900 K it is still rising at one of those limits. At 300 K its coefficient is under 100 μV/K in size, so the carriers' own conduction of heat would leave a poor thermoelectric."]}, "run_times": {"this_property": ["r²SCAN+SOC single point with band energies, 3 runs (22 atoms, 36 k-points): from 29 s (bands at 23 k-points) to 69 s (bands at 125 k-points) on 16 vCPUs, summing to 2.3 min.", "BoltzTraP2, band interpolation and Boltzmann transport (22 atoms, 40 bands, 140 irreducible k-points): 10 s on 4 vCPUs (AMD EPYC).", "BoltzTraP2, band interpolation and search for valleys (22 atoms, 40 bands, 140 irreducible k-points): 3 s on 4 vCPUs (AMD EPYC).", "Together these used 38 vCPU-minutes."]}}